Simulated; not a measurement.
{"formula": "Y2AgAl", "space_group": "P4/mmm", "property": "Bader charges", "method": {"name": "r²SCAN, with Bader's analysis of the density", "program": "our DFT code", "known_error": "In our tests on over 100 crystals, our DFT code's and VASP's mean charges of an element differed by 0.01 e in the median, and by about 0.3 e at most, in perchlorates, where our DFT code's match a calculation with all the electrons."}, "notes": ["A Bader charge is not an oxidation state: in a salt it's usually smaller, and in an alloy it also counts how the atoms share the space.", "Our own script averages the atoms' charges, and gives any maximum of the density on a bond between two like atoms of a non-metal or metalloid to those atoms.", "Electrons between the atoms, as in an electride, count as an atom's unless the density has a maximum there."], "values": {"mean_charges_e": {"Y": 1.48, "Ag": -1.46, "Al": -1.51}, "mean_basin_volumes_Å3": {"Y": 17.5, "Ag": 29.4, "Al": 30.7}}, "structure": {"cell": {"a": 3.557, "c": 7.51}, "sites": [["Y", "2g", 0, 0, 0.2485], ["Ag", "1c", 0.5, 0.5, 0], ["Al", "1d", 0.5, 0.5, 0.5]], "relaxed_in": "r²SCAN", "starting_structure": "a calculated one from the Alexandria database"}, "ground_state": {"method": "r²SCAN", "program": "our DFT code", "energy_above_hull_meV_per_atom": 10, "magnetic_order": "none"}, "run_times": {"this_property": ["Our DFT code, r²SCAN single point with Bader charges (4 atoms, 2,250 k-points): 17 s on 4 vCPUs (AMD EPYC)."]}}